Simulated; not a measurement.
{"formula": "KFeF4", "space_group": "Pnma", "property": "orbital make-up of the electronic states", "method": {"name": "r²SCAN+U (U = 2.5 eV on Fe), with Löwdin's projections of the states", "program": "our DFT code", "known_error": "In our tests on eleven compounds of Cr to Ni, VASP's U, which acts on other orbitals than our DFT code's, gave the d states 1 to 9 points more of the valence edge, in one made the lowest empty state another band's, and moved the d states' centre up by up to 0.4 eV and the anion's p down by up to 0.6 in the five where those were compared, while another choice of orbitals often changes a share by 10 to 60% of itself."}, "notes": ["Our DFT code projects the states on free atoms' orbitals, made orthogonal by Löwdin's method, and our own script averages over energy, so counts and shares are approximate.", "A shell's centre is the mean energy of the middle 80% of its filled states, over all its element's atoms, and its marks are the means around their 10% and 90% points. Its count includes its share of the bonds, so a formally empty shell has one too.", "What a shell has below the lowest energy that is counted, as in the 2s bands of N, O and F, is left out, so its count can be short.", "Energies are from the valence-band top, and states are counted down to −12 eV, or −17 for K 3p. A shell may have gaps between its marks, so its centre is a mean and needn't be a level. Weight in a distant band can pull a mark far out, and the centre too.", "The U lowers the filled states of the shell that it acts on and raises the empty ones, so these figures depend on its size.", "The shares of the highest filled and the lowest empty state are means over any states that are degenerate with them. Those within 0.3 eV can differ, since a flatter band nearby can outweigh that state.", "The rest of the states lies in shells that aren't named, such as most elements' outer s, or in no orbital, as between the atoms. Most metals' empty p shells aren't projected on, so their neighbours' counts and shares take in part of that weight.", "The remaining notes are on the crystal's structure and ground state.", "A measured crystal that otherwise matches it is reported with a distortion to a lower symmetry, which the calculated one lacks.", "In our tests on five chlorides and bromides, the gap in r²SCAN with a U was up to 1.5 eV too narrow. We have tested no fluoride, whose gap may be several eV too narrow.", "r²SCAN+U can choose the wrong magnetic order, or give one to a crystal that really has none."], "structure": {"cell": {"a": 12.21, "b": 7.607, "c": 7.793}, "sites": [["K", "4c", 0.0138, 0.25, 0.1241], ["K", "4c", 0.0276, 0.25, 0.6253], ["Fe", "8d", 0.248, 0.5008, 0.3745], ["F", "4c", 0.2829, 0.25, 0.3379], ["F", "4c", 0.2887, 0.25, 0.9112], ["F", "8d", 0.0966, 0.0468, 0.3657], ["F", "8d", 0.101, 0.0496, 0.884], ["F", "8d", 0.2463, 0.0408, 0.6244]], "relaxed_in": "r²SCAN+U (U = 2.5 eV on Fe)", "starting_structure": "a calculated one from the Materials Project"}, "values": {"filled_shells": {"K 3p": {"electrons_per_atom": 6.0, "centre_eV": -9.73, "lower_mark_eV": -9.8, "upper_mark_eV": -9.6}, "Fe 3d": {"electrons_per_atom": 5.5, "centre_eV": -5.14, "lower_mark_eV": -6.5, "upper_mark_eV": -1.4}, "F 2p": {"electrons_per_atom": 5.7, "centre_eV": -2.15, "lower_mark_eV": -4.6, "upper_mark_eV": -1.0}}, "shares_within_0.3_eV_of_the_valence_band_top_percent": {"F 2p": 70, "Fe 3d": 27, "the rest": 3}, "shares_within_0.3_eV_of_the_conduction_band_bottom_percent": {"Fe 3d": 92, "F 2p": 8, "the rest": 1}, "shares_of_the_highest_filled_state_percent": {"F 2p": 73, "Fe 3d": 25, "the rest": 2}, "shares_of_the_lowest_empty_state_percent": {"Fe 3d": 94, "F 2p": 6, "the rest": 1}}, "ground_state": {"method": "r²SCAN+U", "program": "our DFT code", "energy_above_hull_meV_per_atom": 0, "magnetic_order": "antiferromagnetic"}, "notes_on_the_results": {"notes": ["The highest energy at which K 3p holds most of the states is −9.56 eV, and the next band begins 2.75 eV above that."]}, "run_times": {"this_property": ["Our DFT code, r²SCAN+U single point with density of states (48 atoms, 48 k-points, 280-point k-mesh for the density of states, spin-polarised): 15 min on 16 vCPUs (Intel Xeon)."]}}